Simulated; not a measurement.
{"formula": "La4PNSe2", "space_group": "P2/m", "property": "orbital make-up of the electronic states", "method": {"name": "r²SCAN+rVV10, with Löwdin's projections of the states", "program": "our DFT code", "known_error": "In our tests on 61 crystals, our DFT code and VASP agreed within 0.05 eV on a centre and 1 point on a share nine times in ten, but another choice of orbitals often changes a share by 10 to 60% of itself, and typically moves a centre by 0.1 eV, or by 0.3 for an early metal's d and 0.7 for a metal's p."}, "notes": ["Our DFT code projects the states on free atoms' orbitals, made orthogonal by Löwdin's method, and our own script averages over energy, so counts and shares are approximate.", "A shell's centre is the mean energy of the middle 80% of its filled states, over all its element's atoms, and its marks are the means around their 10% and 90% points. Its count includes its share of the bonds, so a formally empty shell has one too.", "What a shell has below the lowest energy that is counted, as in the 2s bands of N, O and F, is left out, so its count can be short.", "Energies are from the Fermi level, and states are counted down to −12 eV. A shell may have gaps between its marks, so its centre is a mean and needn't be a level. Weight in a distant band can pull a mark far out, and the centre too.", "Densities of states are of both spins, and are converged to about 5%, except beside narrow peaks and in dips. Those at the Fermi level are averaged over about 0.1 eV, so beside a steep edge they take in its tail.", "The rest of the states lies in shells that aren't named, such as most elements' outer s, or in no orbital, as between the atoms. Most metals' empty p shells aren't projected on, so their neighbours' counts and shares take in part of that weight.", "The d shell of La is wide enough to take in part of the neighbours' states, so its weight in the filled states and at the Fermi level can be too high.", "The f shell of La is empty in the free atom, so its count is mixed in from other states, and its weight in the filled states and at the Fermi level depends much on the projection.", "These states are calculated without spin–orbit coupling, which would split Se 4p."], "structure": {"cell": {"a": 7.119, "b": 4.102, "c": 7.36, "beta": 108.72}, "sites": [["La", "2m", 0.2798, 0, 0.7885], ["La", "2n", 0.2598, 0.5, 0.2219], ["P", "1a", 0, 0, 0], ["N", "1e", 0.5, 0.5, 0], ["Se", "1f", 0, 0.5, 0.5], ["Se", "1g", 0.5, 0, 0.5]], "relaxed_in": "r²SCAN+rVV10", "starting_structure": "a calculated one from the Alexandria database"}, "values": {"filled_shells": {"La 5d": {"electrons_per_atom": 1.8, "centre_eV": -2.77, "lower_mark_eV": -5.4, "upper_mark_eV": -0.3}, "La 4f": {"electrons_per_atom": 0.2, "centre_eV": -2.38, "lower_mark_eV": -4.2, "upper_mark_eV": -0.2}, "P 3p": {"electrons_per_atom": 3.7, "centre_eV": -2.57, "lower_mark_eV": -3.7, "upper_mark_eV": -2.2}, "N 2p": {"electrons_per_atom": 4.0, "centre_eV": -2.59, "lower_mark_eV": -3.4, "upper_mark_eV": -2.3}, "Se 4p": {"electrons_per_atom": 4.5, "centre_eV": -3.84, "lower_mark_eV": -4.7, "upper_mark_eV": -2.5}}, "states_at_the_fermi_level_per_eV_per_atom": 0.37, "mean_states_per_eV_per_atom_in_ranges_from_the_fermi_level": {"−1.5 to 0 eV": 0.17, "−0.3 to 0 eV": 0.38, "0 to 0.3 eV": 0.32, "0 to 1.5 eV": 0.57}, "shares_at_the_fermi_level_percent": {"La 5d": 77, "La 4f": 11, "Se 4p": 4, "P 3p": 2, "N 2p": 1, "the rest": 4}, "states_at_the_fermi_level_per_eV_per_atom_of_its_element": {"La 5d": 0.57, "La 4f": 0.083, "P 3p": 0.068, "N 2p": 0.042, "Se 4p": 0.066}}, "ground_state": {"method": "r²SCAN+rVV10", "program": "our DFT code", "energy_above_hull_meV_per_atom": 67, "magnetic_order": "none"}, "notes_on_the_results": {"notes": ["Within 1.5 eV of the Fermi level the density of states, per eV and atom and averaged over about 0.1 eV, is highest (1.13) at the upper end of that range. Unaveraged, it is under 0.002, as in a gap or a very light band, from about −1.81 to −1.21 eV."]}, "run_times": {"this_property": ["Our DFT code, r²SCAN+rVV10 single point with density of states (8 atoms, 270 k-points, 1,600-point k-mesh for the density of states): 39 s on 16 vCPUs (AMD EPYC)."]}}